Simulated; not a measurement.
{"formula": "TlPbSbBr6", "space_group": "P-31c", "property": "spin–orbit splittings at the band edges", "method": {"name": "r²SCAN with spin–orbit coupling", "program": "dft", "known_error": "In our tests on 11 semiconductors with no atom heavier than tellurium, r²SCAN's split-off energies were typically 5% under the measured ones (in Carrier and Wei, arXiv:cond-mat/0403409), while its gaps are usually too narrow, and its spin splittings have had only one test against measurement (Sakano et al., arXiv:1205.3005)."}, "notes": ["The bands, and so the gap, were made self-consistent with spin–orbit coupling, with no atom moved.", "The crystal has an inversion, which with time reversal keeps every level twofold, so no band's spins are split.", "The remaining notes are on the crystal's structure and ground state.", "Without spin–orbit coupling, the gap in r²SCAN+rVV10 of a halide of Tl or Pb is typically about 10% too narrow.", "With spin–orbit coupling a gap in r²SCAN+rVV10 is usually too narrow, so it needn't be nearer the real one than the gap without."], "values": {"r²SCAN_gap_without_the_coupling_eV": 2.36, "r²SCAN_gap_with_the_coupling_eV": 2.1, "valence_top_at": "Γ", "conduction_bottom_at": "Γ", "valence_spin_splitting_meV": 0, "valence_spin_splitting_coefficient_α_eV_Å": 0, "conduction_spin_splitting_meV": 0, "conduction_spin_splitting_coefficient_α_eV_Å": 0}, "structure": {"cell": {"a": 7.51, "c": 13.662}, "sites": [["Tl", "2b", 0, 0, 0], ["Pb", "2c", "1/3", "2/3", 0.25], ["Sb", "2d", "2/3", "1/3", 0.25], ["Br", "12i", 0.0215, 0.3763, 0.6274]], "relaxed_in": "r²SCAN+rVV10", "starting_structure": "a calculated one from the Alexandria database"}, "ground_state": {"method": "r²SCAN+rVV10", "program": "dft", "energy_above_hull_meV_per_atom": 52, "magnetic_order": "none"}, "notes_on_the_results": {"notes": ["Without the coupling, neither edge is a threefold level that lies clear of the other bands, so no split-off energy is given."]}, "run_times": {"this_property": ["r²SCAN single point, 2 runs (18 atoms): 14 s (75 k-points) and 24 s (18 k-points) on 4 vCPUs.", "r²SCAN single point with band energies (18 atoms, 18 k-points, bands at 28 k-points): 9 s on 16 vCPUs (AMD EPYC).", "r²SCAN single point with band energies, 2 runs (18 atoms, 18 k-points): 12 s (bands at 15 k-points) and 14 s (bands at 12 k-points) on 4 vCPUs (AMD EPYC).", "r²SCAN+SOC single point with band energies (18 atoms, 18 k-points, with a search for the band edges over many further k-points): 14 s on 16 vCPUs (AMD EPYC).", "Together these used 10 vCPU-minutes."]}}